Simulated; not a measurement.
{"formula": "Y2FeGa3", "space_group": "P6_3/mmc", "property": "relaxed structure and formation energy", "method": {"name": "r²SCAN", "program": "dft", "known_error": "On magnetic metals in our tests, it missed measured formation enthalpies by 0.08 eV per atom and volumes by 2% on average. Its competing phases and elements may have used any of our builds. Put on one zero, their energies agreed within 0.13 meV per atom in nine of ten, but about one magnetic run in fifty ended in another state."}, "notes": ["A learned potential took the relaxation's first steps, and DFT finished it. No distortion of lower symmetry was looked for, except any that an order of spins or orbitals brings, so the crystal may be unstable against one.", "The hull is built from a list of measured and predicted phases of these elements, in the same method. Most of those were relaxed by a learned potential and then loosely by DFT, which in a few left the potential's cell as it was.", "In our tests the cohesive energies of 22 transition metals missed by 0.4 eV per atom on average, and a compound carries its elements' errors in proportion.", "The states at the Fermi level are averaged over about 0.1 eV.", "The formation energy is relative to hcp Y (ferromagnetic in r²SCAN, unlike the real metal; the moments lower that metal by about 40 meV per Y atom), ferromagnetic bcc Fe and α-Ga.", "Our list of phases has no other structure of this formula, so none was compared.", "r²SCAN puts the magnetic metals Cr, Fe and Co too low in energy beside many of their compounds, so one that has been made can seem unstable, most of all where that element is among its competing phases. In our tests, the formation energies of CoSb, Co₂P, Zr₂Co, HfCo₂, FeGe, FeSi and Cr₃Si lay about 0.1 to 0.2 eV per atom above measured ones, but those of Pt's alloys with Cr or Fe (CrPt₃, FePt, FePt₃ and Fe₃Pt) lay about as far below.", "r²SCAN can give a metal moments that are too large, or that the real one lacks, and can choose the wrong order."], "caution": "Some of these results are doubtful; see the notes after them.", "structure": {"cell": {"a": 5.516, "c": 8.534}, "sites": [["Y", "4f", "1/3", "2/3", 0.0582], ["Fe", "2a", 0, 0, 0], ["Ga", "6h", 0.835, 0.67, 0.25]], "relaxed_in": "r²SCAN", "before_relaxation": {"source": "a calculated one from the Alexandria database", "space_group": "P6_3/mmc", "cell": {"a": 5.483, "c": 8.48}, "sites": [["Y", "4f", "1/3", "2/3", 0.0514], ["Fe", "2a", 0, 0, 0], ["Ga", "6h", 0.8388, 0.6776, 0.25]]}}, "values": {"formation_energy_eV_per_atom": -0.507, "energy_above_hull_meV_per_atom": 134, "cohesive_energy_eV_per_atom": 4.08, "band_gap_eV": 0.0, "states_at_fermi_level_per_eV_per_atom": 0.53, "unenhanced_sommerfeld_coefficient_mJ_per_K2_per_mol_of_atoms": 1.24, "density_g_per_cm3": 6.54, "volume_Å3_per_atom": 18.74, "magnetic_order": "antiferromagnetic", "kind_of_order_is_decided_in_this_method": true, "net_moment_μB_per_formula_unit": 0.0, "dimensions_of_bonding": 3, "is_polar": false, "nearest_neighbours_Å": {"Fe–Ga": 2.65, "Y–Ga": 3.08}, "neighbours": {"Y": "9 Ga (3 at 3.08 and 6 at 3.21 Å), 3 Fe at 3.22 Å and 4 Y (1 at 3.27 and 3 at 3.34 Å)", "Fe": "6 Ga at 2.65 Å and 6 Y at 3.22 Å [icosahedron]", "Ga": "2 Fe at 2.65 Å, 4 Ga (2 at 2.73 and 2 at 2.79 Å) and 6 Y (2 at 3.08 and 4 at 3.21 Å) [icosahedron]"}, "lowest_mixture_of_other_formulas": [{"formula": "YGa2", "space_group": "P6/mmm", "share_of_atoms": 0.5, "formation_energy_eV_per_atom": -0.773, "structure_is_from": "the Materials Project"}, {"formula": "YGa", "space_group": "Cmcm", "share_of_atoms": 0.333, "formation_energy_eV_per_atom": -0.764, "structure_is_from": "the Materials Project"}, {"formula": "Fe", "share_of_atoms": 0.167}], "energy_above_that_mixture_meV_per_atom": 134}, "notes_on_the_results": {"notes": ["A non-collinear magnetic order, of which none was calculated, is likely to be lower."]}, "run_times": {"relaxation_and_ground_state": ["The learned potential PET-OMat, first guess at the structure, which DFT may not use (12 atoms): 8 s on 4 vCPUs (Intel Xeon).", "r²SCAN single point, 5 runs (12 atoms): from 17 s (196 k-points, light settings) to 36 s (192 k-points, spin-polarised, light settings) on 4 vCPUs (Intel Xeon), summing to 2.3 min.", "r²SCAN single point, 7 runs (spin-polarised): from 12 s (24 atoms, 96 k-points, light settings) to 88 s (24 atoms, 210 k-points) on 16 vCPUs, summing to 4.4 min.", "r²SCAN relaxation, 2 runs (spin-polarised, 5 steps): 20 s (24 atoms, 90 k-points) and 34 s (12 atoms, 245 k-points) on 16 vCPUs.", "r²SCAN single point with band energies (24 atoms, 210 k-points, bands at 120 k-points, spin-polarised): 2.1 min on 16 vCPUs (Intel Xeon).", "Together these used 2.1 vCPU-hours."]}}